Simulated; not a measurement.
{"formula": "CsBiGeTe3", "space_group": "P2_1/m", "property": "spin–orbit splittings at the band edges", "method": {"name": "r²SCAN with spin–orbit coupling", "program": "dft", "known_error": "In our tests on 11 semiconductors with no atom heavier than tellurium, r²SCAN's split-off energies were typically 5% under the measured ones (in Carrier and Wei, arXiv:cond-mat/0403409), while its gaps are usually too narrow, and its spin splittings have had only one test against measurement (Sakano et al., arXiv:1205.3005)."}, "notes": ["The bands, and so the gap, were made self-consistent with spin–orbit coupling, with no atom moved.", "The crystal has an inversion, which with time reversal keeps every level twofold, so no band's spins are split.", "Coordinates of k are in the reciprocal axes of the conventional cell.", "The remaining notes are on the crystal's structure and ground state.", "The ground state's two gaps alone don't show whether spin–orbit coupling has inverted the bands.", "Without spin–orbit coupling, the gap in r²SCAN+rVV10 of a compound of Pb, Bi or Po can be far wider than the real one, as it is in PbTe and Bi₂Te₃.", "With spin–orbit coupling a gap in r²SCAN+rVV10 is usually too narrow, unless the bands are inverted, so it needn't be nearer the real one than the gap without."], "caution": "Some of these results are doubtful; see the notes after them.", "structure": {"cell": {"a": 9.616, "b": 4.301, "c": 12.33, "beta": 113.36}, "sites": [["Cs", "2e", 0.237, 0.25, 0.2874], ["Bi", "2e", 0.6287, 0.25, 0.1573], ["Ge", "2e", 0.1144, 0.25, 0.5478], ["Te", "2e", 0.1135, 0.25, 0.7646], ["Te", "2e", 0.6245, 0.25, 0.9075], ["Te", "2e", 0.6785, 0.25, 0.4274]], "relaxed_in": "r²SCAN+rVV10", "starting_structure": "a calculated one from the Alexandria database"}, "values": {"r²SCAN_gap_without_the_coupling_eV": 0.9, "r²SCAN_gap_with_the_coupling_eV": 0.61, "valence_top_at": "near k = (0, 0.16, 0.5)", "conduction_bottom_at": "zone-boundary point k = (0, 0, 0.5)", "valence_spin_splitting_meV": 0, "valence_spin_splitting_coefficient_α_eV_Å": 0, "conduction_spin_splitting_meV": 0, "conduction_spin_splitting_coefficient_α_eV_Å": 0}, "ground_state": {"method": "r²SCAN+rVV10", "program": "dft", "energy_above_hull_meV_per_atom": 21, "magnetic_order": "none"}, "notes_on_the_results": {"notes": ["In so narrow a gap the coupling may have inverted the bands, which this calculation doesn't check.", "Without the coupling, neither edge is a threefold level that lies clear of the other bands, so no split-off energy is given."]}, "run_times": {"this_property": ["r²SCAN single point, 2 runs (12 atoms): 9 s (18 k-points) and 22 s (96 k-points) on 4 vCPUs (AMD EPYC).", "r²SCAN single point with band energies, 3 runs (12 atoms, 48 k-points): from 11 s (bands at 33 k-points) to 18 s (bands at 115 k-points) on 16 vCPUs (Intel Xeon), summing to 40 s.", "r²SCAN single point with band energies (12 atoms, 48 k-points, bands at 17 k-points): 15 s on 4 vCPUs (AMD EPYC).", "r²SCAN+SOC single point with band energies (12 atoms, 40 k-points, with a search for the band edges over many further k-points): 35 s on 16 vCPUs (Intel Xeon).", "Together these used 23 vCPU-minutes."]}}